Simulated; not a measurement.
{"what": "The passage of one F atom through graphene with a single C vacancy.", "series": ["Non-metal atoms through graphene with a single C vacancy (the atom changes)", "F atoms through openings in graphene (the opening changes)"], "method": "Plane-wave PAW DFT in VASP 6.6.1, with Gaussian smearing of 0.05 eV, and a correction of the energy for the cell's dipole. Structures, and every value that names no other method, are from r²SCAN+rVV10 on a shifted 2×2 k-mesh, at its own lattice constant. Structures, paths and vibrations are on quicker settings (450 eV, coarser grids and softer datasets), and the values under energies are single points at 500 eV. At each minimum and top the next lower total moment was tried too. So was the next higher, if the free guest and the empty sheet have that much, if moments were opposed, or if the gap for turning a spin was under 1.2 eV. Where a low-lying state had two or more unpaired electrons on separate atoms, one start with those opposed was tried as well. The values of HSE06+D3(BJ), rev-vdW-DF2, RPBE+D3(0) are single points at those structures, from r²SCAN+rVV10's lowest spin state and any of another total within 0.4 eV, and not their own minima or saddles. D3 is added by the library dftd3, with no three-body term. Each value under energies includes the change that r²SCAN+rVV10 gave on a shifted 4×4 k-mesh. The periodic cell is neutral, with one guest, and the sheet free-standing, with no substrate or field. Spin is collinear, with no spin–orbit coupling. Energies are static, with no zero-point or thermal terms, except where they say so.", "search": "The learned potential PET-MAD-S 1.6 proposed the structures: it dropped the atom on up to ten spots of each face (or of one, where they're alike) and put it at 16 random places in the sheet, all within 2.3 Å of the defect's middle, and relaxed 4 ways through, of which 1 had its minima relaxed in DFT. The minima and tops given here were then relaxed in r²SCAN+rVV10, with every atom free and the cell fixed, by our own optimiser. A hop's images were roughly relaxed across it, each with a spring to its proposed place, and its saddle was then converged with no spring. A saddle's order was tested only in the guest's own vibrations. The atom was also dropped into the widest channel in r²SCAN+rVV10 itself, and straight over the potential's best landing if that lay within the sheet and no other drop had reached it. The path is the lowest over all those hops, which may be joined through copies by symmetry. Hops that looked far lower than the highest weren't climbed. No path was tried on which the atom stays behind in place of one of the sheet's, or carries one away, so a lower route may exist.", "lab_check": "This kind missed its only measured barrier: r²SCAN+rVV10 gives 4.2 eV for H through flat graphene, four times the 1.0 eV that one lab infers for it (Sun et al., arXiv:1912.09220), perhaps of another process. H's binding to graphene is within 3% of a value inferred from its lifetime on graphite, and Si's bond in graphene's vacancy within 4% of its imaged length. Six of seven observed sites or moments are right. The exception is H on h-BN, which is seen on B in a thin film, and here rests unbonded. Nothing is checked for the chalcogenides, or for a barrier at a defect.", "known_errors": "The search can miss a lower path or minimum. Two random cases that were searched again, harder and from another seed, gave the same within 1 meV, which is too few to say how often. The cell's size is still untested for atoms. The other functionals are at the main one's lattice constant, so part of their spread is strain. In graphene and h-BN, RPBE gains about 0.8 eV for each Å by which the sheet's bonds lengthen in all, which can be most of a low barrier, and rev-vdW-DF2 a third of that. ", "definitions": "A minimum counts if the guest has pulled none of the sheet's atoms from its place and lies within 3.1 Å of the defect's axis, or else only where no other was found. A landing is the lowest such one that an atom dropped from that side relaxed into, which can lie within the sheet, or any lower one on the paths at over 0.5 Å from the middle on that side, if the way from there has the same top. A barrier is the path's top over that landing, so it leaves out the energy to get away again afterwards. The binding energy is the free atom's and the empty sheet's, less that of the deepest minimum that counts, which needn't lie on the path. A height is over the sheet's middle plane, as that lies about the atom. ", "empty_sheet": {"cell": "C71", "lattice_constant_A": 2.456, "faces_are_alike": true, "widest_straight_channel_radius_to_the_nuclei_A": 1.4, "buckling_A": 0.0, "cell_moment_muB": {"r²SCAN+rVV10": 2.0, "HSE06+D3(BJ)": 2.0, "rev-vdW-DF2": 1.85, "RPBE+D3(0)": 1.96}, "about": "It was relaxed from the lowest form that an earlier search, in our DFT code, had found from starts near the plain cut. One whose atoms have hopped to other sites could be lower.", "largest_move_as_the_opening_relaxed_A": 0.2}, "free_atom_moment_muB": {"r²SCAN+rVV10": 1.0, "HSE06+D3(BJ)": 1.0, "rev-vdW-DF2": 1.0, "RPBE+D3(0)": 1.0}, "outcome": "In r²SCAN+rVV10 the top lies 1.7 eV under the free atom, so the barrier and any rate are only those of moving between two bound sites, and not of getting free.", "energies": {"barrier_from_above_eV": {"r²SCAN+rVV10": 2.74, "HSE06+D3(BJ)": 2.74, "rev-vdW-DF2": 3.05, "RPBE+D3(0)": 3.3}, "binding_energy_eV": {"r²SCAN+rVV10": 4.43, "HSE06+D3(BJ)": 4.33, "rev-vdW-DF2": 4.91, "RPBE+D3(0)": 4.61}, "top_over_the_free_atom_eV": {"r²SCAN+rVV10": -1.69, "HSE06+D3(BJ)": -1.59, "rev-vdW-DF2": -1.87, "RPBE+D3(0)": -1.31}, "deepest_minimum_over_half_a_molecule_of_F₂_eV": {"r²SCAN+rVV10": -3.59, "HSE06+D3(BJ)": -3.57, "rev-vdW-DF2": -3.74, "RPBE+D3(0)": -3.63}, "top_over_half_a_molecule_of_F₂_eV": {"r²SCAN+rVV10": -0.85, "HSE06+D3(BJ)": -0.83, "rev-vdW-DF2": -0.69, "RPBE+D3(0)": -0.33}, "deepest_minimum_over_an_adatom_on_the_perfect_sheet_eV": {"r²SCAN+rVV10": -2.91, "HSE06+D3(BJ)": -3.09, "rev-vdW-DF2": -3.02, "RPBE+D3(0)": -3.08}, "top_over_an_adatom_on_the_perfect_sheet_eV": {"r²SCAN+rVV10": -0.18, "HSE06+D3(BJ)": -0.35, "rev-vdW-DF2": 0.02, "RPBE+D3(0)": 0.22}}, "agreement": {"barrier_from_above": "The 4 functionals span 0.56 eV (20% of r²SCAN+rVV10's value), and agree on the sign.", "binding_energy": "The 4 functionals span 0.58 eV (13% of r²SCAN+rVV10's value), and agree on the sign.", "top_over_the_free_atom": "The 4 functionals span 0.56 eV (33% of r²SCAN+rVV10's value), and agree on the sign.", "note": "At the top the sheet's bonds are 0.75 Å shorter in all than at the landing. By a fit across our cases, that alone raises RPBE+D3(0)'s value by about 0.6 eV, as the sheet isn't at its own lattice constant, so the spread here isn't that of the fully relaxed methods."}, "the_guest's_vibrations_per_cm": {"about": "Harmonic, and negative where imaginary. The sheet is held still, so the top's lowest, which is taken as the one along the path, can be real. Those under about 100, or 200 for H, are within the noise.", "at_the_landing_from_above": [257, 311, 719], "at_the_top": [-139, 453, 540]}, "what_zero_point_energy_would_add_to_the_barrier_eV": -0.02, "rates": {"about": "Passages a second of an atom at the upper landing, by harmonic transition-state theory with no tunnelling: the prefactor times exp(−barrier/kT). The prefactor has only the guest's own vibrations and zero-point energy, with the sheet held still and soft or imaginary modes taken as at least 50 cm⁻¹, so it's rough, by a factor of ten or more. It leaves out getting away on the far side, and the atom's leaving, pairing or etching the sheet by easier ways.", "at_25_C": {"log10_of_the_prefactor_per_s": 12.9, "log10_of_the_rate_per_s": {"r²SCAN+rVV10": -33.4, "HSE06+D3(BJ)": -33.4, "rev-vdW-DF2": -38.6, "RPBE+D3(0)": -42.9}, "spread_in_decades": 9.5}, "at_400_C": {"log10_of_the_prefactor_per_s": 12.9, "log10_of_the_rate_per_s": {"r²SCAN+rVV10": -7.6, "HSE06+D3(BJ)": -7.6, "rev-vdW-DF2": -10.0, "RPBE+D3(0)": -11.8}, "spread_in_decades": 4.2}}, "landing_from_above": {"height_A": 1.52, "nearest_neighbours_A": {"C": [1.35]}, "moment_in_the_guest's_paw_sphere_muB": 0.01, "guest_bader_charge_e": -0.67, "largest_move_of_a_sheet_atom_A": 0.99, "cell_moment_muB": {"r²SCAN+rVV10": 1.0, "HSE06+D3(BJ)": 1.0, "rev-vdW-DF2": 0.0, "RPBE+D3(0)": 0.04}}, "top_of_the_path": {"height_A": -0.22, "nearest_neighbours_A": {"C": [1.52, 1.52]}, "moment_in_the_guest's_paw_sphere_muB": 0.03, "guest_bader_charge_e": -0.59, "largest_move_of_a_sheet_atom_A": 0.84, "cell_moment_muB": {"r²SCAN+rVV10": 1.0, "HSE06+D3(BJ)": 1.0, "rev-vdW-DF2": 1.0, "RPBE+D3(0)": 1.0}, "energy_of_deforming_the_sheet_alone_eV": 1.3}, "path": {"about": "From above to below, in r²SCAN+rVV10 on the quicker settings and the coarser mesh. Energies count from the landing from above, and the images' include the smearing's entropy. Images are only roughly relaxed, on springs, and can lie a few per cent over a saddle. Of two humps in a hop that mirror each other only one was climbed.", "steps": [{"minimum_eV": 0.0, "height_A": 1.52, "nearest_neighbours_A": {"C": [1.35]}}, {"hop": "climbed", "top_eV": 2.69, "images_height_A": [1.52, 1.19, 0.78, 0.4, -0.22, -0.37, -0.78, -1.19, -1.52], "images_eV": [0.0, 0.5, 1.46, 2.3, 2.69, 2.4, 1.45, 0.51, 0.0], "images_cell_moment_muB": [1.0, 1.0, 1.0, 1.0, 1.0, 1.0, 1.0, 1.0, 1.0]}, {"minimum_eV": 0.0, "height_A": -1.52, "nearest_neighbours_A": {"C": [1.35]}}], "crosses_this_far_from_the_axis_A": 0.3}, "structures": {"about": "Cartesian positions in Å, from r²SCAN+rVV10, of the guest and then of 24 of the sheet's atoms about its way.", "cell": [[14.737, 0.0, 0.0], [-7.368, 12.762, 0.0], [0.0, 0.0, 14.0]], "empty": ["C 1.19 -0.51 0.00", "C -1.14 1.99 0.00", "C 0.15 1.28 0.00", "C -1.18 3.46 0.00", "C 1.15 -1.98 0.00", "C 2.40 -2.75 0.00", "C 2.46 0.05 0.00", "C 3.68 -0.68 0.00", "C 1.28 2.10 0.00", "C 2.53 1.46 0.00", "C 0.02 4.22 0.00", "C 1.25 3.53 0.00", "C 3.66 -2.09 0.00", "C 3.73 2.15 0.00", "C -3.73 -0.74 0.00", "C -3.72 -2.15 0.00", "C -2.50 -2.86 0.00", "C -2.50 -0.04 0.00", "C -1.37 -0.79 0.00", "C -3.65 2.10 0.00", "C -2.43 1.38 0.00", "C 0.00 -4.21 0.00", "C -1.28 -2.15 0.00", "C -0.02 -2.80 0.00"], "landing_from_above": ["F 0.59 -0.34 1.80", "C 1.46 -0.84 0.89", "C -1.28 2.10 -0.14", "C -0.17 1.27 -0.03", "C -1.25 3.53 -0.14", "C 1.31 -2.16 0.47", "C 2.51 -2.86 0.18", "C 2.52 -0.05 0.47", "C 3.73 -0.74 0.18", "C 1.13 1.96 0.11", "C 2.42 1.36 0.29", "C -0.02 4.21 -0.08", "C 1.17 3.44 0.02", "C 3.73 -2.15 0.12", "C 3.64 2.09 0.15", "C -3.68 -0.68 -0.14", "C -3.65 -2.09 -0.08", "C -2.40 -2.74 0.02", "C -2.46 0.06 -0.14", "C -1.18 -0.49 -0.03", "C -3.74 2.16 -0.20", "C -2.53 1.46 -0.19", "C 0.01 -4.20 0.15", "C -1.14 -1.96 0.11", "C 0.03 -2.78 0.29"], "top_of_the_path": ["F 0.22 0.12 -0.42", "C 1.41 -0.76 -0.10", "C -1.23 2.11 -0.19", "C 0.05 1.60 -0.10", "C -1.22 3.54 -0.04", "C 1.21 -2.12 -0.19", "C 2.46 -2.83 -0.04", "C 2.52 0.02 0.03", "C 3.73 -0.71 0.11", "C 1.28 2.17 0.03", "C 2.50 1.44 0.06", "C 0.00 4.26 0.07", "C 1.25 3.58 0.11", "C 3.69 -2.12 0.07", "C 3.71 2.14 0.14", "C -3.74 -0.73 -0.21", "C -3.72 -2.15 -0.14", "C -2.50 -2.88 -0.21", "C -2.53 -0.03 -0.48", "C -1.51 -0.88 -0.83", "C -3.68 2.11 -0.16", "C -2.47 1.40 -0.32", "C -0.01 -4.24 -0.16", "C -1.29 -2.18 -0.48", "C -0.02 -2.83 -0.32"]}, "run_times": ["r²SCAN+rVV10 relaxations of the perfect sheet's unit in VASP, at eight lattice constants (2 atoms): 292 s on 8 vCPUs (AMD EPYC).", "r²SCAN+rVV10 relaxation in VASP, with any trials of other spin states, 4 runs (71 to 72 atoms): 2,019 to 12,079 s each on 16 vCPUs (AMD EPYC, Intel Xeon).", "a search for resting places and paths, by the learned potential PET-MAD-S 1.6 (72 atoms): 779 s on 8 vCPUs (AMD EPYC).", "r²SCAN+rVV10 relaxation of one image across its path, in VASP, 7 runs (72 atoms): 1,330 to 2,743 s each on 16 vCPUs (AMD EPYC, Intel Xeon).", "r²SCAN+rVV10 search for a saddle in VASP, with the guest's vibrations and any trials of other spin states there (72 atoms): 4,464 s on 16 vCPUs (AMD EPYC).", "single points in VASP, with any trials of other spin states, by r²SCAN+rVV10, rev-vdW-DF2, RPBE+D3(0), 3 runs (71 to 72 atoms): 6,257 to 10,690 s each on 16 vCPUs (AMD EPYC, Intel Xeon).", "single points in VASP, with any trials of other spin states, by r²SCAN+rVV10, HSE06+D3(BJ), 3 runs (71 to 72 atoms): 3,302 to 5,513 s each on 32 vCPUs (AMD EPYC, Intel Xeon).", "single points in VASP, with any trials of other spin states, by r²SCAN+rVV10 (71 atoms): 4,536 s on 16 vCPUs (AMD EPYC).", "the guest's vibrations by finite differences, in r²SCAN+rVV10, in VASP (72 atoms): 1,672 s on 16 vCPUs (AMD EPYC).", "single points in VASP, with any trials of other spin states, by r²SCAN+rVV10, rev-vdW-DF2, RPBE+D3(0), 2 runs (1 to 2 atoms): 195 to 366 s each on 8 vCPUs (AMD EPYC).", "single points in VASP, with any trials of other spin states, by r²SCAN+rVV10, HSE06+D3(BJ), 2 runs (1 to 2 atoms): 161 to 342 s each on 8 vCPUs (AMD EPYC).", "single points in VASP, with any trials of other spin states, by r²SCAN+rVV10 (1 atoms): 207 s on 8 vCPUs (AMD EPYC).", "r²SCAN+rVV10 relaxation in VASP, with any trials of other spin states (2 atoms): 161 s on 8 vCPUs (Intel Xeon)."]}